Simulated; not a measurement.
{"formula": "Cu2RhSe4", "space_group": "P2/m", "property": "plasma frequency and Fermi velocity", "method": {"name": "r²SCAN", "program": "The DFT code and BoltzTraP2 26.3.1", "known_error": "In our tests on 28 metals, its plasma frequencies missed the measured ones by 13% in the median and were mostly too high, most of all in the magnets Fe and FeSn, at 1.7 and 2.6 times the measured."}, "notes": ["BoltzTraP2 interpolated the bands from 445 irreducible k-points. The sums over the Fermi surface are at 300 K, without spin–orbit coupling. The plasma frequency is Drude's, unscreened. All electrons are taken to have one mean free path λ, which isn't calculated. Correlations that make electrons heavier are left out."], "structure": {"cell": {"a": 5.986, "b": 3.852, "c": 6.34, "beta": 113.62}, "sites": [["Cu", "2m", 0.3395, 0, 0.624], ["Rh", "1b", 0, 0.5, 0], ["Se", "2m", 0.0113, 0, 0.2571], ["Se", "2n", 0.4463, 0.5, 0.168]], "relaxed_in": "r²SCAN", "starting_structure": "a calculated one from the Alexandria database"}, "values": {"plasma_frequency_eV": 2.76, "rms_fermi_velocity_1e5_m_per_s": 3.34, "resistivity_times_mean_free_path_1e-16_ohm_m2": 23.2, "lowest_plasma_frequency_eV": 2.37, "highest_plasma_frequency_eV": 3.09, "resistivity_times_mean_free_path_along_best_axis_1e-16_ohm_m2": 19.1, "resistivity_times_mean_free_path_along_worst_axis_1e-16_ohm_m2": 30.0}, "ground_state": {"method": "r²SCAN", "program": "dft", "energy_above_hull_meV_per_atom": 27, "magnetic_order": "none"}, "notes_on_the_results": {"notes": ["The plasma frequency is 3.09 eV at 11° from c, 2.78 along b and 2.37 at 11° from the normal to the bc plane, with a root mean square of 2.76. On their own k-mesh, these sums have 0.50 states per eV and atom at the Fermi level.", "The resistivity times λ is 19.1 × 10⁻¹⁶ Ω m² at 15° from c, 23.1 along b and 30.0 at 15° from the normal to the bc plane, with a harmonic mean of 23.2."]}, "run_times": {"this_property": ["r²SCAN single point with band energies, 3 runs (7 atoms, 300 k-points): from 10 s (bands at 158 k-points) to 13 s (bands at 320 k-points) on 16 vCPUs (AMD EPYC), summing to 35 s.", "BoltzTraP2, band interpolation and Boltzmann transport, 2 runs (7 atoms, 5 bands): 3 s (158 irreducible k-points) and 3 s (445 irreducible k-points) on 4 vCPUs (AMD EPYC).", "Together these used 9.7 vCPU-minutes."]}}